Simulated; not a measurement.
{"formula": "AgAl(SeO4)2", "space_group": "C2/m", "property": "effective masses", "method": {"name": "r²SCAN without spin–orbit coupling or phonons, as the bare bands' conductivity masses, averaged over each edge's carriers at 300 K", "program": "The DFT code and BoltzTraP2 26.3.1", "known_error": "We have no test on bands as narrow as its holes', whose masses depend strongly on the functional, and whose real carriers often hop as small polarons, while in our tests the electrons' masses of 12 semiconductors were 8% off HSE06's."}, "notes": ["A carrier's mass is the harmonic mean over directions.", "The distance to the next band is the least at one k-point, among the states within 0.1 eV of the edge.", "Coordinates of k are in the reciprocal axes of the conventional cell.", "The remaining notes are on the crystal's structure and ground state.", "r²SCAN puts Cu's and Ag's filled d levels too high, so such a compound's gap is typically 0.8 to 1.5 eV too narrow, and can close."], "values": {"electron_mass_mₑ": 0.48, "electron_masses_by_direction_mₑ": {"along b": 0.39, "at 16° from [101]": 0.52, "at 22° from [10−1]": 0.54}, "electron_density_of_states_mass_mₑ": 0.47, "effective_density_of_conduction_states_at_300_K_per_cm3": 8.2e+18, "conduction_bottom_at": "Γ", "distance_to_the_next_conduction_band_eV": 1.47, "hole_mass_mₑ": 6.6, "hole_masses_by_direction_mₑ": {"at 11° from c": 4.4, "along b": 6.6, "at 11° from the normal to the bc plane": 14}, "hole_density_of_states_mass_mₑ": 12, "effective_density_of_valence_states_at_300_K_per_cm3": 1.1e+21, "valence_top_at": "zone-boundary point k = (0.5, 0.5, 0.5)", "distance_to_the_next_valence_band_eV": 0.23}, "structure": {"cell": {"a": 8.101, "b": 5.314, "c": 7.237, "beta": 87.74}, "sites": [["Ag", "2a", 0, 0, 0], ["Al", "2c", 0, 0, 0.5], ["Se", "4i", 0.3627, 0, 0.2863], ["O", "4i", 0.2276, 0, 0.4617], ["O", "4i", 0.2903, 0, 0.0822], ["O", "8j", 0.0172, 0.2488, 0.6905]], "relaxed_in": "r²SCAN", "starting_structure": "a calculated one, made by putting other elements into a structure from the Materials Project or the Crystallography Open Database and relaxing it with the learned potential PET-OMat"}, "ground_state": {"method": "r²SCAN", "program": "dft", "energy_above_hull_meV_per_atom": 0, "magnetic_order": "none"}, "run_times": {"this_property": ["r²SCAN single point with band energies, 2 runs (12 atoms, 64 k-points): 8 s (bands at 1 k-point) and 18 s (bands at 101 k-points) on 4 vCPUs (AMD EPYC).", "r²SCAN single point with band energies, 4 runs (12 atoms, 64 k-points): from 9 s (bands at 137 k-points) to 11 s (bands at 320 k-points) on 16 vCPUs (AMD EPYC), summing to 40 s.", "BoltzTraP2, band interpolation and Boltzmann transport (12 atoms, 3 bands, 496 irreducible k-points): 10 s on 4 vCPUs (Intel Xeon).", "Together these used 13 vCPU-minutes."]}}